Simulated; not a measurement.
{"formula": "Zr3V3N", "space_group": "Fd-3m", "property": "orbital make-up of the electronic states", "method": {"name": "r²SCAN, with Löwdin's projections of the states", "program": "our DFT code", "known_error": "In our tests on 61 crystals, our DFT code and VASP agreed within 0.05 eV on a centre and 1 point on a share nine times in ten, but another choice of orbitals often changes a share by 10 to 60% of itself, and typically moves a centre by 0.1 eV, or by 0.3 for an early metal's d and 0.7 for a metal's p."}, "notes": ["Our DFT code projects the states on free atoms' orbitals, made orthogonal by Löwdin's method, and our own script averages over energy, so counts and shares are approximate.", "A shell's centre is the mean energy of the middle 80% of its filled states, over all its element's atoms, and its marks are the means around their 10% and 90% points. Its count includes its share of the bonds, so a formally empty shell has one too.", "What a shell has below the lowest energy that is counted, as in the 2s bands of N, O and F, is left out, so its count can be short.", "Energies are from the Fermi level, and states are counted down to −12 eV. A shell may have gaps between its marks, so its centre is a mean and needn't be a level. Weight in a distant band can pull a mark far out, and the centre too.", "Densities of states are of both spins, and are converged to about 5%, except beside narrow peaks and in dips. Those at the Fermi level are averaged over about 0.1 eV, so beside a steep edge they take in its tail.", "The rest of the states lies in shells that aren't named, such as most elements' outer s, or in no orbital, as between the atoms. Most metals' empty p shells aren't projected on, so their neighbours' counts and shares take in part of that weight.", "The remaining notes are on the crystal's structure and ground state.", "r²SCAN can give a metal moments that are too large, or that the real one lacks, and can choose the wrong order.", "r²SCAN's large moments on V made several metals' volumes over 5% too large in our tests."], "caution": "The crystal's structure or ground state is in some doubt; see the notes after the results.", "structure": {"origin_choice": 2, "cell": {"a": 12.18}, "sites": [["Zr", "48f", 0.4385, 0.125, 0.125], ["V", "16c", 0, 0, 0], ["V", "32e", 0.2019, 0.2019, 0.2019], ["N", "16d", 0.5, 0.5, 0.5]], "relaxed_in": "r²SCAN", "starting_structure": "a calculated one from the Alexandria database"}, "values": {"filled_shells": {"Zr 4d": {"electrons_per_atom": 2.9, "centre_eV": -1.78, "lower_mark_eV": -4.7, "upper_mark_eV": -0.4}, "V 3d": {"electrons_per_atom": 3.9, "centre_eV": -1.32, "lower_mark_eV": -2.5, "upper_mark_eV": -0.3}, "N 2p": {"electrons_per_atom": 4.1, "centre_eV": -4.51, "lower_mark_eV": -5.5, "upper_mark_eV": -3.0}}, "states_at_the_fermi_level_per_eV_per_atom": 0.81, "mean_states_per_eV_per_atom_in_ranges_from_the_fermi_level": {"−1.5 to 0 eV": 1.28, "−0.3 to 0 eV": 0.93, "0 to 0.3 eV": 0.97, "0 to 1.5 eV": 0.78}, "shares_at_the_fermi_level_percent": {"V 3d": 54, "Zr 4d": 30, "N 2p": 1, "the rest": 15}, "states_at_the_fermi_level_per_eV_per_atom_of_its_element": {"Zr 4d": 0.57, "V 3d": 1.01, "N 2p": 0.063}}, "ground_state": {"method": "r²SCAN", "program": "our DFT code", "energy_above_hull_meV_per_atom": 16, "magnetic_order": "ferrimagnetic", "kind_of_order_is_decided_in_this_method": false}, "notes_on_the_results": {"notes": ["Within 1.5 eV of the Fermi level the density of states, per eV and atom and averaged over about 0.1 eV, is highest (1.52) at −1.15 eV. It stays above half of that from −1.53 to +0.62 eV, which reaches beyond those 1.5 eV. Within 1.5 eV of the Fermi level it is lowest (0.42) at +1.05 eV.", "The remaining notes are on the crystal's structure and ground state.", "In its magnetic order, a distortion strains the crystal by up to 0.6% and shifts atoms by up to 0.01 Å, which is averaged out in the structure that is given."]}, "run_times": {"this_property": ["Our DFT code, r²SCAN single point with density of states (28 atoms, 5×5×5 k-mesh, 10×10×10 k-mesh for the density of states, spin-polarised): 2.1 min on 16 vCPUs (AMD EPYC)."]}}